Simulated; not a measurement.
{"formula": "La2Co14B", "space_group": "P4_2/mnm", "property": "magnetic ground state among collinear orders", "method": {"name": "r²SCAN", "program": "dft", "known_error": "On metals of V to Ni other than oxides and halides in our tests, it told rightly whether a magnet has a net moment or is an antiferromagnet in 82 of 96, made strong magnets' net moments 14% too large on average, and gave moments to 13 of 22 that have no magnetic order. Its competing phases and elements may have used any of our builds. Put on one zero, their energies agreed within 0.13 meV per atom in nine of ten, but about one magnetic run in fifty ended in another state."}, "notes": ["The moments are spins alone, and a site's is that within a sphere whose radius is about 0.4 of its atom's shortest bond.", "A label such as La1 counts that element's sites, in the structure's order.", "Moments that are too large can reverse the polarisation's sign, as they do in iron.", "r²SCAN puts the magnetic metals Cr, Fe and Co too low in energy beside many of their compounds, so one that has been made can seem unstable, most of all where that element is among its competing phases.", "In our tests r²SCAN made most magnetic metals' net moments too large, a few by over half. A weak moment can be several times too large, and even a large one may not be real."], "caution": "Some of these results are doubtful; see the notes after them.", "structure": {"cell": {"a": 8.628, "c": 11.929}, "sites": [["La", "4f", 0.1394, 0.1394, 0], ["La", "4g", 0.2658, 0.7342, 0], ["Co", "4c", 0, 0.5, 0], ["Co", "4e", 0, 0, 0.3876], ["Co", "8j", 0.1838, 0.1838, 0.2524], ["Co", "8j", 0.3996, 0.3996, 0.2847], ["Co", "16k", 0.0319, 0.6412, 0.1824], ["Co", "16k", 0.0665, 0.7205, 0.3768], ["B", "4f", 0.3738, 0.3738, 0]], "relaxed_in": "r²SCAN", "starting_structure": "a calculated one from the Materials Project"}, "values": {"magnetic_order": "ferromagnetic", "kind_of_order_is_decided_in_this_method": true, "net_moment_μB_per_formula_unit": 22.27, "magnetisation_T": 1.17, "site_moments_μB": {"La1": -0.22, "La2": -0.27, "Co1": 1.94, "Co2": 1.64, "Co3": 1.92, "Co4": 1.94, "Co5": 1.84, "Co6": 1.65, "B": -0.09}, "spin_polarisation_at_fermi_level_percent": -56, "list_of_orders": [{"order": "parallel spins", "energy_meV_per_magnetic_atom": 0}, {"order": "spins opposed in none of the Co4–Co5 pairs at 2.34 Å, all of the Co2–Co4 pairs at 2.39 Å, none of the Co1–Co6 pairs at 2.47 Å, none of the Co3–Co5 pairs at 2.54 Å and none of the Co1–Co1 pairs at 5.96 Å", "energy_meV_per_magnetic_atom": 29}, {"order": "spins opposed in none of the Co4–Co5 pairs at 2.34 Å, none of the Co2–Co4 pairs at 2.39 Å, half of the Co1–Co6 pairs at 2.47 Å, none of the Co3–Co5 pairs at 2.54 Å and none of the Co1–Co1 pairs at 5.96 Å", "energy_meV_per_magnetic_atom": 34}, {"order": "spins opposed in all of the Co4–Co5 pairs at 2.34 Å, all of the Co2–Co4 pairs at 2.39 Å, none of the Co1–Co6 pairs at 2.47 Å, none of the Co3–Co5 pairs at 2.54 Å and all of the Co1–Co1 pairs at 5.96 Å", "energy_meV_per_magnetic_atom": 232}]}, "measured": ["Measured: saturation magnetisation 1 T (298 K).", "Measured: saturation magnetisation 0.74 T (powder, 300 K).", "Measured on La2Co14B (phase not stated): saturation moment per atom 1.2 μB (4.2 K).", "Measured on La2Co14B (phase not stated): saturation moment per atom 1.14 μB (4.2 K)."], "ground_state": {"method": "r²SCAN", "program": "dft", "energy_above_hull_meV_per_atom": 31}, "notes_on_the_results": {"notes": ["By their coarse meshes of k-points, the list's energies can be several meV off.", "The polarisation is averaged over about 0.1 eV, and is negative since it favours the minority spin.", "The opposed moments on La are too small to count in the order's name, and over 0.5 μB they would make it ferrimagnetic.", "This is the lowest state found from 21 collinear starts. The list's distances and energies, per Co, are from rougher runs with fewer k-points, on the structure relaxed from parallel spins. With the two compared states relaxed and with the full k-points, the best other state (spins opposed in none of the Co4–Co5 pairs at 2.34 Å, none of Co2–Co4 at 2.39 Å, half of Co1–Co6 at 2.47 Å, none of Co3–Co5 at 2.54 Å and all of Co1–Co1 at 5.96 Å) lies 25 meV per Co higher. The list leaves out further states, from +34 up.", "The best other state, which lay at +34 meV per Co in the rougher runs, has relaxed into a structure that differs from the ground state's by a strain of up to 1.0% and shifts of up to 0.13 Å. A start with parallel spins that is relaxed from there reaches no clearly lower form."]}}